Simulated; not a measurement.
{"formula": "RbFeF4", "space_group": "P4/mmm", "property": "magnetic ordering temperature, exchange couplings and magnons", "method": {"name": "r²SCAN+U (U = 2.5 eV on Fe) fit to collinear orders' energies, with a classical Monte Carlo", "program": "The DFT code and UppASD 6.0.2", "known_error": "On oxides and fluorides with a U it was mostly too low, and came within a quarter of the measured ordering temperature for 7 of 9 in our first test but only 1 of 11 in a second, where it gave 0.1 to 2 times the measured one, and it was far too high for a ferromagnetic iodide."}, "notes": ["The couplings are from the energies of collinear orders, with the relaxed crystal held. 16 runs were made, in cells of up to 24 atoms. The k-meshes have 30 to 75 points.", "The magnons are from linear spin-wave theory without anisotropy.", "The Curie–Weiss temperature is much rougher than an ordering temperature, and can have the wrong sign where couplings compete.", "A coupling's neighbours are the number of such pairs that an atom of its first site has, on average.", "With the same couplings, quantum spins S would have mean-field and Curie–Weiss temperatures (S + 1)/S times as large as these classical ones.", "With a U the couplings and magnons may still be too strong. Classical spins order too low, which can hide that in the temperature.", "The remaining notes are on the crystal's structure and ground state.", "A real form can lie above another if it is made at high pressure or temperature. DFT can also misrank two forms, as r²SCAN puts rutile above anatase, and hcp Co above bcc.", "In our tests on five chlorides and bromides, the gap in r²SCAN with a U was up to 1.5 eV too narrow. We have tested no fluoride, whose gap may be several eV too narrow.", "r²SCAN+U can choose the wrong magnetic order, or give one to a crystal that really has none."], "caution": "Some of these results are doubtful; see the notes after them.", "values": {"neel_temperature_K": 227, "mean_field_temperature_K": 444, "curie_weiss_temperature_K": -465, "model_keeps_the_order": true, "magnon_bandwidth_meV": 46, "fastest_magnon_speed_km_per_s": 19, "slowest_magnon_speed_km_per_s": 4.2, "mean_spins_with_what_they_induce_μB": {"Fe": 5.0}, "chief_couplings": [{"pair": "Fe–Fe", "distance_Å": 3.89, "neighbours": 4, "spins": "opposed", "J_meV": -29.1}, {"pair": "Fe–Fe", "distance_Å": 5.5, "neighbours": 4, "spins": "parallel", "J_meV": -0.29}, {"pair": "Fe–Fe", "distance_Å": 6.43, "neighbours": 2, "spins": "opposed", "J_meV": -0.6}, {"pair": "Fe–Fe", "distance_Å": 7.51, "neighbours": 8, "spins": "parallel", "J_meV": -0.01}, {"pair": "Fe–Fe", "distance_Å": 7.78, "neighbours": 4, "spins": "parallel", "J_meV": -0.37}]}, "measured": ["Measured on RbFeF4 (phase not stated): Néel temperature 133.4 K.", "Measured on RbFeF4 (phase not stated): Néel temperature 133 K (single crystal, Mössbauer spectroscopy)."], "structure": {"cell": {"a": 3.888, "c": 6.427}, "sites": [["Rb", "1a", 0, 0, 0], ["Fe", "1d", 0.5, 0.5, 0.5], ["F", "2e", 0, 0.5, 0.5], ["F", "2h", 0.5, 0.5, 0.2058]], "relaxed_in": "r²SCAN+U (U = 2.5 eV on Fe)", "starting_structure": "a calculated one from the Materials Project"}, "ground_state": {"method": "r²SCAN+U", "program": "dft", "energy_above_hull_meV_per_atom": 18, "magnetic_order": "antiferromagnetic"}, "notes_on_the_results": {"notes": ["They are fitted to E = −Σ J e·e over pairs of unit vectors, so a positive J favours parallel spins. There are 5 couplings, out to 7.8 Å, which take in those of longer bonds. The fit misses the energies by 0.01 meV per spin, where those energies span 120 meV per spin.", "All of one atom's couplings add up to: Fe +115 meV. In such a sum each counts as positive where it favours this order. In the model, parallel spins lie 117 meV per spin above this order, with the structure held.", "In the model this order is stable against every small turn, so no spiral, canting or other order lies lower.", "In one direction its order has next to no stiffness, since its layers or chains are hardly coupled or since couplings cancel, and a lone layer or chain of such spins never quite orders. So the Monte Carlo's figure is only an estimate: the temperature at which the order spreads across the finite sample that was simulated, or across one of its layers. Whether and where the real crystal orders would depend on its anisotropy and on quantum fluctuations, which are left out.", "The remaining notes are on the crystal's structure and ground state.", "The crystal lies 18 meV per atom above another structure of this formula, a measured one (COD 1000439) in space group Pbcm."]}, "run_times": {"this_property": ["r²SCAN+U single point, 14 runs (spin-polarised): from 8 s (12 atoms, 54 k-points) to 23 s (24 atoms, 36 k-points) on 4 vCPUs (AMD EPYC), summing to 3.0 min.", "r²SCAN+U single point, 2 runs (24 atoms, 30 k-points, spin-polarised): 9 to 11 s each on 16 vCPUs (AMD EPYC).", "UppASD, classical Heisenberg Monte Carlo temperature scan with the model's ground state and spin waves (2 spins and 22 couplings per cell, supercells of some thousands of spins): 27 s on 16 vCPUs (AMD EPYC).", "Together these used 24 vCPU-minutes."]}}